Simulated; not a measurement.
{"formula": "Sc5TaRu6", "space_group": "Cmmm", "property": "relaxed structure and formation energy", "method": {"name": "r²SCAN", "program": "dft", "known_error": "On alloys and other crystals with few anions or none in our tests, it missed measured formation enthalpies by 0.05 eV per atom and volumes by 1.5% on average. Its competing phases and elements may have used any of our builds. Put on one zero, their energies agreed within 0.13 meV per atom in nine of ten, but about one magnetic run in fifty ended in another state."}, "notes": ["A learned potential took the relaxation's first steps, and DFT finished it. No distortion of lower symmetry was looked for, except any that an order of spins or orbitals brings, so the crystal may be unstable against one.", "The values with spin–orbit coupling rest on a further run, with no atom moved. All the others leave it out.", "The hull is built from a list of measured and predicted phases of these elements, in the same method. Most of those were relaxed by a learned potential and then loosely by DFT, which in a few left the potential's cell as it was.", "In our tests the cohesive energies of 22 transition metals missed by 0.4 eV per atom on average, and a compound carries its elements' errors in proportion.", "The states at the Fermi level are averaged over about 0.1 eV.", "A label such as Sc1 counts that element's sites, in the structure's order.", "The formation energy is relative to hcp Sc (ferromagnetic in r²SCAN, unlike the real metal; the moments lower that metal by about 40 meV per Sc atom), bcc Ta and hcp Ru.", "Our list of phases has no other structure of this formula, so none was compared."], "values": {"formation_energy_eV_per_atom": -0.63, "energy_above_hull_meV_per_atom": 0, "cohesive_energy_eV_per_atom": 6.12, "band_gap_eV": 0.0, "states_at_fermi_level_per_eV_per_atom": 0.57, "unenhanced_sommerfeld_coefficient_mJ_per_K2_per_mol_of_atoms": 1.35, "density_g_per_cm3": 8.68, "volume_Å3_per_atom": 16.13, "magnetic_order": "none", "formation_energy_with_spin_orbit_eV_per_atom": -0.63, "band_gap_with_spin_orbit_eV": 0.0, "states_at_fermi_level_with_spin_orbit_per_eV_per_atom": 0.58, "dimensions_of_bonding": 3, "is_polar": false, "nearest_neighbours_Å": {"Ta–Ru": 2.69, "Sc–Ru": 2.73}, "neighbours": {"Sc1": "8 Ru (4 at 2.73 and 4 at 2.79 Å), 4 Sc at 3.18 Å and 2 Ta at 3.19 Å", "Sc2": "8 Ru (4 at 2.78, 2 at 2.79 and 2 at 2.82 Å) and 6 Sc (2 at 3.18 and 4 at 3.19 Å)", "Sc3": "8 Ru (2 at 2.73, 4 at 2.74 and 2 at 2.78 Å), 4 Sc (2 at 3.16 and 2 at 3.19 Å) and 2 Ta at 3.19 Å", "Ta": "8 Ru (4 at 2.69 and 4 at 2.72 Å) and 6 Sc at 3.19 Å", "Ru1": "2 Ta at 2.72 Å, 6 Sc (2 at 2.73 and 4 at 2.79 Å) and 5 Ru (1 at 3.06 and 4 at 3.14 Å)", "Ru2": "1 Ta at 2.69 Å, 7 Sc at 2.73 to 2.82 Å and 6 Ru at 3.12 to 3.27 Å"}, "lowest_mixture_of_other_formulas": [{"formula": "Sc3TaRu4", "space_group": "I4/mmm", "share_of_atoms": 0.667, "formation_energy_eV_per_atom": -0.661, "structure_is_from": "Alexandria"}, {"formula": "ScRu", "space_group": "Pm-3m", "share_of_atoms": 0.333, "formation_energy_eV_per_atom": -0.559, "structure_is_from": "the Materials Project"}], "energy_above_that_mixture_meV_per_atom": -3}, "structure": {"cell": {"a": 4.503, "b": 13.498, "c": 6.371}, "sites": [["Sc", "2a", 0, 0, 0], ["Sc", "4i", 0, 0.3335, 0], ["Sc", "4j", 0, 0.3323, 0.5], ["Ta", "2d", 0, 0, 0.5], ["Ru", "4l", 0, 0.5, 0.2598], ["Ru", "8n", 0, 0.1623, 0.2548]], "relaxed_in": "r²SCAN", "before_relaxation": {"source": "a calculated one from the Alexandria database", "space_group": "Cmmm", "cell": {"a": 4.527, "b": 13.544, "c": 6.418}, "sites": [["Sc", "2a", 0, 0, 0], ["Sc", "4i", 0, 0.3335, 0], ["Sc", "4j", 0, 0.3321, 0.5], ["Ta", "2d", 0, 0, 0.5], ["Ru", "4l", 0, 0.5, 0.2591], ["Ru", "8n", 0, 0.1625, 0.2546]]}}, "notes_on_the_results": {"notes": ["The relaxed crystal is itself among the listed phases, one from Alexandria.", "No lower state came from starting with parallel spins."]}, "run_times": {"relaxation_and_ground_state": ["The learned potential PET-MAD, first guess at the structure, which DFT may not use (12 atoms): 10 s on 4 vCPUs (AMD EPYC).", "r²SCAN single point, 4 runs (12 atoms): from 12 s (160 k-points, light settings) to 20 s (160 k-points, spin-polarised, light settings) on 4 vCPUs (AMD EPYC), summing to 65 s.", "r²SCAN single point (12 atoms, 480 k-points): 16 s on 16 vCPUs (AMD EPYC).", "r²SCAN relaxation, 2 runs (12 atoms): 11 s (192 k-points, 5 steps) and 19 s (480 k-points, 4 steps) on 16 vCPUs (AMD EPYC).", "r²SCAN single point with band energies (12 atoms, 216 k-points, bands at 214 k-points): 12 s on 16 vCPUs (AMD EPYC).", "r²SCAN single point with density of states (12 atoms, 135 k-points, 1,080-point k-mesh for the density of states): 11 s on 16 vCPUs (Intel Xeon).", "r²SCAN+SOC single point with density of states (12 atoms, 135 k-points, 1,080-point k-mesh for the density of states): 52 s on 16 vCPUs (AMD EPYC).", "Together these used 37 vCPU-minutes."]}}